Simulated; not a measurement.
{"formula": "EuIn2As2", "space_group": "P6_3/mmc", "property": "sound speeds, the Debye temperature, and rough estimates of the thermal conductivity", "method": {"name": "Christoffel's equation for sound, starting from the crystal as relaxed in LDA", "program": "dft", "run_in": "LDA", "by_quantity": ["Debye temperature, longitudinal speed of sound, transverse speed of sound: LDA, from the elastic constants"], "in_general": "The elastic constants, from strained cells in the ground state's own method, give the speeds and the Debye temperature. Cahill's model gives the conductivity of a glass, and Slack's formula a rough one for the crystal, with no scattering calculated and the anharmonicity guessed from Poisson's ratio. In our test on 51 measured crystals, with r²SCAN's elastic constants, Slack's was typically off by a factor of 2.6, either way. The ground state's own program gives the stresses. Our own scripts fit the elastic constants to them, and apply the published formulas."}, "caution": "Some of these results are doubtful; see the notes after them.", "values": {"longitudinal_sound_speed_of_a_polycrystal_in_km/s": 3.75, "shear_sound_speed_of_a_polycrystal_in_km/s": 2.08, "Debye_mean_of_the_sound_speeds_in_km/s": 2.31, "highest_sound_speed_in_any_direction_in_km/s": 3.81, "lowest_sound_speed_in_any_direction_in_km/s": 1.99, "acoustic_impedance_of_a_polycrystal_in_MRayl": 25.5, "Debye_temperature_from_the_elastic_constants_in_K": 233, "least_lattice_thermal_conductivity_at_300_K_by_Cahill's_model_in_W/(m_K)": 0.48, "lattice_thermal_conductivity_at_300_K_by_Slack's_formula_in_W/(m_K)": null}, "structure": {"cell": {"a": 4.171, "c": 17.204}, "sites": [["Eu", "2a", 0, 0, 0], ["In", "4f", "1/3", "2/3", 0.1703], ["As", "4f", "1/3", "2/3", 0.6026]], "relaxed_in": "LDA", "starting_structure": "a measured one from the Crystallography Open Database"}, "notes_on_the_results": {"notes": ["Sound, from the elastic constants by the DFT code's LDA: in a polycrystal 3.75 km/s lengthwise and 2.08 in shear, from a bulk modulus of 56.3 GPa, a shear modulus of 29.4 GPa and a density of 6.81 g/cm³. Its acoustic impedance is 25.5 MRayl.", "The three waves' speeds in km/s are 3.81, 2.13 and 2.10 along a; 3.53, 2.10 and 2.10 along c. Over all directions they range from 1.99 to 3.81.", "Debye temperature: 233 K, from a mean speed of 2.31 km/s, which is over the single crystal's directions and weights the slowest waves most.", "Cahill's model gives 0.48 W/(m K) at 300 K for the conductivity that its lattice would have as a glass, which is roughly the least that it could have.", "In LDA it is a metal, whose electrons carry and scatter heat, so Slack's estimate is left out.", "A strain moves atoms by up to 0.09 Å, so a constant may depend on the strain's size."]}, "run_times": {"this_calculation": ["LDA relaxation in a fixed cell for the elastic constants, 5 runs (10 atoms, 1,024 k-points, spin-polarised): from 29 s (3 steps) to 10 min (4 steps) on 16 vCPUs, summing to 21 min.", "LDA single point for the elastic constants (10 atoms, 1,024 k-points, spin-polarised): 84 s on 16 vCPUs (Intel Xeon).", "Together these used 6.0 vCPU-hours."]}}